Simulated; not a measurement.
{"reaction": "Ti(C5Me5)Br3 → Ti(C5Me5)Br2 + Br", "what": "Loss of Br from tribromo(pentamethylcyclopentadienyl)titanium as a radical, in the gas", "ligands": {"C5Me5": "pentamethylcyclopentadienyl"}, "about": "Each species is calculated as one uncharged molecule in vacuum, in its lowest form found, whatever its form in a real solid, liquid or vapour. Molecules are chosen to fill series, and some have never been made.", "series": ["Loss of X from Ti(C5Me5)X3 as a radical, in the gas", "Loss of Br from TiBr3Z as a radical, in the gas"], "method": {"program": "The DFT code, in Gaussian basis sets, with all electrons and scalar relativity (X2C).", "structures": "Shapes, conformers and spins were searched with the learned potential OrbMol-v2. The lowest few of each spin were then relaxed in PBE0-D3(BJ), which also gave the harmonic vibrations. That used x2c-TZVPPall on C and H, and the energies' basis on other atoms.", "energies": "Single points on those structures, each with a search for lower electronic states, in x2c-TZVPPall (quadruple zeta from K on) with added diffuse functions, and with no counterpoise correction. Open shells are unrestricted, and so is a singlet where that lowers it. Each species has the spin that is lowest in ωB97M-V, which is the main method. ωB97M(2) is a double hybrid. Its second-order term can fail badly for a partly filled d shell, above all in the first row.", "thermal_terms": "An ideal gas at 1 bar, of rigid rotors with PBE0-D3(BJ)'s unscaled harmonic vibrations. The entropy of modes under about 100 cm⁻¹ is damped by Grimme's formula. Only one conformer counts, so entropies and free energies of floppy molecules are rough. All the methods share these terms, and the spin–orbit shift.", "charges_and_bond_orders": "Intrinsic charges and spin populations come from the DFT code's own form of intrinsic atomic orbitals, and bond orders are Wiberg–Mayer indices in similar orbitals.", "spin_orbit_coupling": "Only degenerate radicals' first-order lowering is counted, from their PBE0 orbitals, or for a free atom from the DFT code's built-in PBE atom."}, "check_against_measurements": "On 30 measured transition metals' bond enthalpies (nearly all to F, Cl or methyl, and none of them to Zr or Hf), ωB97M-V is off by a mean of 18 kJ/mol (4.8%), and passes the marks that were set beforehand. Its changes between like molecules are 23% off, and 47 of the 49 clear ones have the right sign. The other methods' mean errors are PBE0-D3(BJ) 3.7%, r²SCAN-D4 6.2%, ωB97M(2) 5.3%, CCSD(T) 3.8% on 25. CCSD(T)'s leaves out 1 case with a free Cu atom or opposed spins, withheld by a rule made after this check showed that such values can be far off.", "check_of_the_search": "Of 139 random reactions that were searched again, with 2.5 times the effort and other random starts, 0 of 263 species and 2 of 32 saddles came out over 4 kJ/mol lower. The largest fall in a barrier was 41 kJ/mol (13%). The reaction enthalpies moved by a mean of 0.1 kJ/mol (0.04%). That leaves out 1 whose repeat hadn't ended.", "doubts": ["Some of these results are doubtful; see the notes after them."], "products_less_reactants": {"enthalpy_at_298_K_kJ_per_mol": {"ωB97M-V": 272.5, "PBE0-D3(BJ)": 295.6, "r²SCAN-D4": 323.9, "ωB97M(2)": 322.3}, "agreement": "The 4 values agree on its sign. They span 51 kJ/mol, or 19% of ωB97M-V's.", "its_parts_kJ_per_mol": {"ωB97M-V electronic energy": 290.6, "spin–orbit shift": -15.4, "PBE0-D3(BJ) zero-point energy": -5.0, "heating to 298 K": 2.3}, "PBE0-D3(BJ)_entropy_at_298_K_J_per_mol_K": 152, "ωB97M-V_Gibbs_energy_at_1_bar_kJ_per_mol": {"298 K": 227, "500 K": 197, "700 K": 167}, "D3(BJ)_dispersion's_part_of_PBE0's_value_kJ_per_mol": 20.2}, "the_broken_bond_in_PBE0-D3(BJ)": {"ligand": "Br", "distances_Å": {"Ti–Br": 2.378}, "bond_order": 0.95, "relaxed_force_constant_N_per_m": 171, "ligand's_intrinsic_charge_e": -0.36, "ligand's_Bader_charge_e": -0.55, "electronic_energy_to_part_the_unrelaxed_fragments_kJ_per_mol": 355, "their_relaxation_afterwards_kJ_per_mol": {"the rest": -42, "the ligand": 0}}, "ceilings_on_the_rate": {"method": "A rough ceiling, as no path was searched: the equilibrium constant, times the rate at which the two products would rejoin if every collision of hard spheres 5 Å across did so, and at most kT/h. A barrier to rejoining, a change of spin or the need to line up makes the real rate lower, perhaps by powers of ten. It's the forward rate alone, in the high-pressure limit, so a small molecule at a reactor's pressure can be far slower, and a surface far faster. The rates aren't checked against measurements, and an error of 10 kJ/mol changes one 8-fold at 300 °C. The methods share their entropies, whose error can be tenfold too, and isn't in the spread.", "200 °C": {"log10_of_the_rate_per_s": {"ωB97M-V": -12.5, "PBE0-D3(BJ)": -15.0, "r²SCAN-D4": -18.2, "ωB97M(2)": -18.0}, "spread_across_methods_in_powers_of_ten": 5.7, "in_ωB97M-V": {"set_by": "the products' parting", "ΔH_kJ_per_mol": 272, "log10_of_the_prefactor_of_exp(−ΔH/RT)_per_s": 17.5}}, "300 °C": {"log10_of_the_rate_per_s": {"ωB97M-V": -7.3, "PBE0-D3(BJ)": -9.4, "r²SCAN-D4": -12.0, "ωB97M(2)": -11.8}, "spread_across_methods_in_powers_of_ten": 4.7, "in_ωB97M-V": {"set_by": "the products' parting", "ΔH_kJ_per_mol": 272, "log10_of_the_prefactor_of_exp(−ΔH/RT)_per_s": 17.5}}, "400 °C": {"log10_of_the_rate_per_s": {"ωB97M-V": -3.7, "PBE0-D3(BJ)": -5.5, "r²SCAN-D4": -7.7, "ωB97M(2)": -7.5}, "spread_across_methods_in_powers_of_ten": 4.0, "in_ωB97M-V": {"set_by": "the products' parting", "ΔH_kJ_per_mol": 271, "log10_of_the_prefactor_of_exp(−ΔH/RT)_per_s": 17.4}}}, "species": [{"species": "Ti(C5Me5)Br3", "name": "tribromo(pentamethylcyclopentadienyl)titanium", "formula": "C10H15Br3Ti", "spin": "singlet", "starts_relaxed": {"by the learned potential": 24, "by DFT, until clearly higher": 1}, "in_PBE0-D3(BJ)": {"bonds_to_the_centre": [{"ligand": "C5Me5", "count": 1, "binds": "by 5 of its 5 possible donor atoms", "distances_Å": {"Ti–C": [2.338, 2.339, 2.351, 2.352, 2.355]}, "sum_of_those_bonds'_orders": 1.38, "ligand's_intrinsic_charge_e": -0.03}, {"ligand": "Br", "count": 3, "distances_Å": {"Ti–Br": 2.378}, "bond_order": 0.95, "relaxed_force_constant_N_per_m": 171, "ligand's_intrinsic_charge_e": -0.36}], "angles_degrees": {"Br–Ti–Br": [103], "Br–Ti–C5Me5": [115, 116]}, "centre's_charge_e": {"intrinsic": 1.1, "Bader": 1.86}, "dipole_moment_D": 5.93, "highest_filled_level_eV": -7.07, "orbital_gap_eV": 4.49, "zero_point_energy_kJ_per_mol": 595.2, "entropy_at_298_K_J_per_mol_K": 595, "strongest_harmonic_infrared_bands_[cm⁻¹,km/mol]": [[353, 110], [455, 64], [1485, 44], [1546, 40], [3048, 96]], "atoms_Å": "Ti 0.000 0.000 0.000; C -2.710 2.036 -0.572; C -1.308 1.711 -0.946; C -0.917 0.842 -1.995; C -1.845 0.105 -2.894; C 0.498 0.894 -2.103; C 1.334 0.162 -3.094; C 0.979 1.815 -1.138; C 2.379 2.297 -1.017; C -0.134 2.299 -0.404; C -0.077 3.295 0.701; H -3.095 2.818 -1.233; H -2.780 2.394 0.453; H -3.364 1.169 -0.665; H -2.727 -0.249 -2.362; H -1.363 -0.759 -3.347; H -2.182 0.767 -3.697; H 2.307 -0.098 -2.678; H 1.505 0.781 -3.979; H 0.853 -0.761 -3.414; H 3.098 1.530 -1.299; H 2.524 3.157 -1.679; H 2.613 2.611 -0.001; H -0.085 4.312 0.299; H 0.832 3.180 1.293; H -0.926 3.190 1.374; Br -1.468 0.103 1.868; Br 2.131 -0.233 1.023; Br -0.392 -2.174 -0.883"}}, {"species": "Ti(C5Me5)Br2", "name": "dibromo(pentamethylcyclopentadienyl)titanium", "formula": "C10H15Br2Ti", "spin": "doublet", "⟨S²⟩_in_ωB97M-V": 0.754, "starts_relaxed": {"by the learned potential": 24, "by DFT, until clearly higher": 1}, "in_PBE0-D3(BJ)": {"bonds_to_the_centre": [{"ligand": "C5Me5", "count": 1, "binds": "by 5 of its 5 possible donor atoms", "distances_Å": {"Ti–C": [2.307, 2.308, 2.31, 2.337, 2.337]}, "sum_of_those_bonds'_orders": 1.32, "ligand's_intrinsic_charge_e": -0.19}, {"ligand": "Br", "count": 2, "distances_Å": {"Ti–Br": 2.399}, "bond_order": 0.86, "relaxed_force_constant_N_per_m": 166, "ligand's_intrinsic_charge_e": -0.46}], "angles_degrees": {"Br–Ti–Br": [115], "Br–Ti–C5Me5": [121, 124]}, "centre's_charge_e": {"intrinsic": 1.1, "Bader": 1.65}, "centre's_intrinsic_spin_population": 1.07, "dipole_moment_D": 5.01, "highest_filled_level_eV": -6.19, "orbital_gap_eV": 4.04, "zero_point_energy_kJ_per_mol": 590.2, "entropy_at_298_K_J_per_mol_K": 572, "strongest_harmonic_infrared_bands_[cm⁻¹,km/mol]": [[362, 68], [461, 71], [1042, 34], [3046, 123], [3144, 29]], "atoms_Å": "Ti 0.000 0.000 0.000; C 0.374 -0.580 -3.286; C -0.612 -0.491 -2.170; C -1.347 0.663 -1.791; C -1.254 2.007 -2.427; C -2.203 0.307 -0.718; C -3.166 1.211 -0.030; C -2.000 -1.068 -0.429; C -2.722 -1.869 0.601; C -1.033 -1.568 -1.344; C -0.607 -2.989 -1.476; H -0.120 -0.878 -4.216; H 1.150 -1.317 -3.077; H 0.863 0.376 -3.468; H -1.962 2.084 -3.258; H -1.481 2.801 -1.717; H -0.258 2.196 -2.826; H -4.141 1.178 -0.526; H -2.820 2.244 -0.038; H -3.317 0.924 1.010; H -3.615 -2.334 0.174; H -3.045 -1.249 1.438; H -2.095 -2.667 1.000; H 0.413 -3.072 -1.850; H -0.647 -3.513 -0.521; H -1.265 -3.515 -2.175; Br 0.237 2.202 0.920; Br 1.620 -1.584 0.774"}}, {"species": "Br", "name": "bromine atom", "formula": "Br", "smiles": "[Br]", "spin": "doublet", "⟨S²⟩_in_ωB97M-V": 0.752}], "notes_on_the_results": {"doubts": ["Without the double hybrid the functionals' values of the reaction energy still span 51 kJ/mol, and no CCSD(T) decides between them."]}, "run_times": ["search over shapes, conformers and spins, with the learned potential OrbMol-v2, 2 runs (28 to 29 atoms): 200 to 204 s each on 4 vCPUs (AMD EPYC).", "PBE0-D3(BJ) relaxations and vibrations, in the DFT code, 2 runs (28 to 29 atoms): 1,124 to 1,514 s each on 16 vCPUs (AMD EPYC, Intel Xeon).", "single points in four functionals, with PBE0's charges and bond orders, in the DFT code, 2 runs (28 to 29 atoms): 332 to 690 s each on 16 vCPUs (AMD EPYC).", "PBE0-D3(BJ) relaxations and vibrations, in the DFT code (1 atoms): 7 s on 4 vCPUs (Intel Xeon).", "single points in four functionals, with PBE0's charges and bond orders, in the DFT code (1 atoms): 12 s on 4 vCPUs (Intel Xeon).", "PBE0-D3(BJ) single points of the two unrelaxed fragments, in the DFT code (28 atoms): 140 s on 8 vCPUs (AMD EPYC)."]}